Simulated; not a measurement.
{"formula": "Bi2TiO5", "space_group": "Cmcm", "property": "electric field gradients and quadrupole couplings", "method": {"name": "r²SCAN", "program": "dft", "known_error": "In our tests on 74 crystals, 83 quadrupole couplings of various elements lay typically 10% from the measured ones, and within 25% four times in five, though small ones can be far off."}, "notes": ["The gradients are for atoms at rest. Vzz is the tensor's principal value of largest size. A coupling is the size of eQVzz/h, for the isotope's tabulated quadrupole moment Q (Stone, IAEA, INDC(NDS)-0833, 2021, and for Bi arXiv:2503.19488). A site's number counts its element's sites in the structure's order. The gradients are calculated with harder PAW data than usual, which can change the gradients at elements other than Bi by about a tenth.", "Spin–orbit coupling is left out, which can move the gradients at and beside Bi. In our tests it moved some heavy elements' by next to nothing, and Bi's in Bi₂Se₃ by over half.", "The remaining notes are on the crystal's structure and ground state.", "With spin–orbit coupling a gap in r²SCAN is usually too narrow, so it needn't be nearer the real one than the gap without."], "structure": {"cell": {"a": 3.958, "b": 12.531, "c": 10.222}, "sites": [["Bi", "8f", 0, 0.1437, 0.0745], ["Ti", "4c", 0, 0.8385, 0.25], ["O", "4c", 0, 0.2961, 0.25], ["O", "8f", 0, 0.0654, 0.6165], ["O", "8f", 0, 0.2749, 0.5816]], "relaxed_in": "r²SCAN", "starting_structure": "a calculated one from the Materials Project"}, "values": {"sites": {"Bi": {"Vzz_1e21_V_per_m2": -19.6, "asymmetry": 0.56, "Vzz_axis": "at 45° to its shortest bond (to O)", "isotope": "209Bi", "quadrupole_coupling_size_MHz": 200, "highest_NQR_line_MHz": 32.5}, "Ti": {"Vzz_1e21_V_per_m2": -2.99, "asymmetry": 0.01, "isotope": "49Ti", "quadrupole_coupling_size_MHz": 17.9, "highest_NQR_line_MHz": 3.83}, "O1": {"Vzz_1e21_V_per_m2": 3.16, "asymmetry": 0.54, "isotope": "17O", "quadrupole_coupling_size_MHz": 1.96, "highest_NQR_line_MHz": 0.559}, "O2": {"Vzz_1e21_V_per_m2": 3.82, "asymmetry": 0.16, "isotope": "17O", "quadrupole_coupling_size_MHz": 2.37, "highest_NQR_line_MHz": 0.707}, "O3": {"Vzz_1e21_V_per_m2": -2.85, "asymmetry": 0.19, "isotope": "17O", "quadrupole_coupling_size_MHz": 1.76, "highest_NQR_line_MHz": 0.525}}}, "ground_state": {"method": "r²SCAN", "program": "dft", "energy_above_hull_meV_per_atom": 114, "magnetic_order": "none"}, "notes_on_the_results": {"notes": ["By Löwdin's projections, Bi's p orbital along the axis of Vzz holds 0.61 electrons, and the two across it 0.53 each on average. These counts move charge from anions to cations, so they compare only between sites with like neighbours, and to about 0.03 electron. In our tests an imbalance of under 0.2 electron followed the gradient poorly.", "The remaining notes are on the crystal's structure and ground state.", "Another structure of this formula, one from the Materials Project in space group Cmc2_1, lies 101 meV per atom below the crystal.", "Without spin–orbit coupling, a wide gap in r²SCAN of an oxide of Bi is typically within about 10% of the measured edge of absorption."]}, "run_times": {"this_property": ["r²SCAN single point with electric field gradients (16 atoms, 180 k-points, 800 eV cutoff): 46 s on 4 vCPUs (AMD EPYC).", "r²SCAN single point (16 atoms, 180 k-points): 31 s on 4 vCPUs (AMD EPYC).", "Together these used 5.1 vCPU-minutes."]}}